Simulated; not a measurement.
{"formula": "La2CoZnSb", "space_group": "P4/mmm", "property": "electric field gradients and quadrupole couplings", "method": {"name": "r²SCAN+rVV10", "program": "dft", "known_error": "In our tests on 74 crystals, 83 quadrupole couplings of various elements lay typically 10% from the measured ones, and within 25% four times in five, though small ones can be far off."}, "notes": ["The gradients are for atoms at rest. Vzz is the tensor's principal value of largest size. A coupling is the size of eQVzz/h, for the isotope's tabulated quadrupole moment Q (Stone, IAEA, INDC(NDS)-0833, 2021).", "Spin–orbit coupling is left out, which can move the gradients at and beside Sb. In our tests it moved some heavy elements' by next to nothing, and Bi's in Bi₂Se₃ by over half.", "The remaining notes are on the crystal's structure and ground state.", "r²SCAN puts the magnetic metals Cr, Fe and Co too low in energy beside many of their compounds, so one that has been made can seem unstable, most of all where that element is among its competing phases."], "caution": "Some of these results are doubtful; see the notes after them.", "structure": {"cell": {"a": 5.189, "c": 4.635}, "sites": [["La", "2e", 0, 0.5, 0.5], ["Co", "1b", 0, 0, 0.5], ["Zn", "1a", 0, 0, 0], ["Sb", "1c", 0.5, 0.5, 0]], "relaxed_in": "r²SCAN+rVV10", "starting_structure": "a calculated one from the Alexandria database"}, "values": {"sites": {"La": {"Vzz_1e21_V_per_m2": 18.4, "asymmetry": 0.63, "isotope": "139La", "quadrupole_coupling_size_MHz": 91.6, "highest_NQR_line_MHz": 18.8}, "Co": {"Vzz_1e21_V_per_m2": -18.1, "asymmetry": 0.0, "isotope": "59Co", "quadrupole_coupling_size_MHz": 183, "highest_NQR_line_MHz": 39.3}, "Zn": {"Vzz_1e21_V_per_m2": -16.7, "asymmetry": 0.0, "isotope": "67Zn", "quadrupole_coupling_size_MHz": 49.4, "highest_NQR_line_MHz": 14.8}, "Sb": {"Vzz_1e21_V_per_m2": 1.31, "asymmetry": 0.0, "Vzz_axis": "along c", "isotope": "121Sb", "quadrupole_coupling_size_MHz": 17.2, "highest_NQR_line_MHz": 5.17}}}, "ground_state": {"method": "r²SCAN+rVV10", "program": "dft", "energy_above_hull_meV_per_atom": 150, "magnetic_order": "none"}, "notes_on_the_results": {"notes": ["By Löwdin's projections, Sb's p orbital along the axis of Vzz holds 1.27 electrons, and the two across it 1.35 each on average. These counts move charge from anions to cations, so they compare only between sites with like neighbours, and to about 0.03 electron. In our tests an imbalance of under 0.2 electron followed the gradient poorly.", "At La, Co and Zn, a coarser mesh of k-points may change the gradient by up to a quarter, or by 0.04 × 10²¹ V/m² where it is small."]}, "run_times": {"this_property": ["r²SCAN+rVV10 single point with electric field gradients (5 atoms, 3,146 k-points): 17 s on 16 vCPUs (Intel Xeon).", "r²SCAN+rVV10 single point with electric field gradients (5 atoms, 1,458 k-points): 37 s on 4 vCPUs (Intel Xeon).", "r²SCAN+rVV10 single point (5 atoms, 686 k-points): 31 s on 4 vCPUs (Intel Xeon).", "Together these used 9.1 vCPU-minutes."]}}